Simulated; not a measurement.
{"formula": "Ga2AsP", "space_group": "P-4m2", "property": "barrier to an ion's migration", "of": {"ion": "Ga", "charge": 3, "mechanism": "vacancy", "path": "the easiest"}, "method": {"name": "HSE06 in a supercell, on paths from nudged elastic bands in the learned potential PET-MAD", "program": "The DFT code, with UPET 0.3.1 and ASE 3.30 for the paths", "known_error": "In our tests on 21 barriers of charged defects in insulators, nearly all of them vacancies, HSE06 missed the measured one by 0.16 eV on average and was too low in 17, where r²SCAN missed by 0.13 eV; none of those had a charge of over 2, for which supercells err more."}, "notes": ["The barrier is the least energy, above the lowest form of one isolated vacancy, at which the hops that were found join into an endless path. The energy to make the vacancy, its binding to other defects, and zero-point motion are left out.", "The potential's own values and the size corrections come from structures that the learned potential PET-MAD relaxed and DFT didn't. The potential was trained on r²SCAN, and has no notion of charge.", "Each energy has its own size correction, for the strain between the defect and its periodic copies, which the potential finds in a cell of 256 atoms. By a sum over point charges, the charge's interaction with its copies makes the barrier too high by about 1.0 eV divided by the static permittivity, which wasn't calculated.", "HSE06 samples the supercell's whole zone with one special k-point.", "The limiting hop is that of DFT's path, and needn't be the one that sets the potential's own barrier.", "Fixed settings of the search for hops, unless a run says otherwise: BFGS relaxes the defect's forms to 0.015 eV/Å or for 150 steps, whichever comes first. A band starts with 5 to 9 images between its ends, and has springs of 1 eV/Å² and the improved tangent. FIRE moves it to 0.3 eV/Å or for 25 steps, and then, with its top image climbing and looser limits for the others, to 0.04 eV/Å or for 80 steps. A band that passes a resting place is split there. A top image that hasn't settled is then moved on its own, by BFGS. A hop is given up if its ends relax to other places, if over 0.12 eV/Å is left on its top image, or if an atom jumps over 2.2 Å between images. In a larger cell BFGS relaxes each form and saddle to 0.01 eV/Å or for 110 steps, with a saddle kept from moving along its band. Any band still running 120 minutes into the search is stopped, and so is any relaxation at 180 minutes.", "Fixed settings of DFT's correction of a hop: it takes up to 10 quasi-Newton steps, which start from the potential's force constants and move no atom over 0.2 Å. They end once the next is predicted to change the energy by under 0.02 eV, or 0.06 after the last that is allowed, and that change is added. A saddle whose first forces reach 0.15 eV/Å (rms) is also tested by a step off it, if any step is left. HSE06 takes its own such steps after the semilocal functional's, from that one's geometry and force constants wherever it has settled the cell.", "The remaining notes are on the crystal's structure and ground state.", "The gap in r²SCAN is typically 20 to 30% too narrow, by our tests."], "caution": "Some of these results are doubtful; see the notes after them.", "values": {"barrier_eV": 1.97, "path_crosses_the_crystal": "along a, or along a like direction in a separate row", "hops_calculated_in_DFT": [{"between": "two Ga sites", "length_Å": 3.93, "direction": "along a", "saddle_above_the_lowest_form_eV": 1.97}, {"between": "two Ga sites", "length_Å": 4.0, "direction": "along ⟨111⟩", "saddle_above_the_lowest_form_eV": 2.25}, {"between": "two Ga sites", "length_Å": 3.93, "direction": "along a", "saddle_above_the_lowest_form_eV": 2.3}], "neighbours_of_the_moving_ion": {"at_the_limiting_saddle": "1 P at 2.22 Å and 4 As at 2.62 to 2.83 Å", "nearest_other_atom_there": "Ga at 3.19 Å", "nearest_P_there_had_they_not_moved": "1.92 Å", "nearest_P_when_it_is_on_its_lattice_site": "2 at 2.38 Å"}, "size_correction_in_the_barrier_eV": -0.04, "by_the_learned_potential_alone": {"barrier_eV": 1.69, "energies_along_the_limiting_hop_without_size_correction_eV": [0.0, 0.39, 1.38, 1.77, 1.9, 1.58, 0.87, 0.24, 0.0], "limiting_hop_bows_by_Å": 0.7}}, "structure": {"cell": {"a": 3.929, "c": 5.559}, "sites": [["Ga", "2g", 0, 0.5, 0.2585], ["As", "1a", 0, 0, 0], ["P", "1c", 0.5, 0.5, 0.5]], "relaxed_in": "r²SCAN", "starting_structure": "an ordered model of a disordered alloy, made by putting other elements into a structure from the Materials Project or the Crystallography Open Database and relaxing it with the learned potential PET-OMat"}, "ground_state": {"method": "r²SCAN", "program": "dft", "energy_above_hull_meV_per_atom": 8, "magnetic_order": "none"}, "notes_on_the_results": {"notes": ["The supercell has 64 atoms and repeats every 11.1 Å, with the crystal's lattice held. The vacancy is made by removing Ga³⁺, against a uniform background charge, so no polaron goes with it. A real vacancy may take a lower charge than that. The lattice is r²SCAN's, and HSE06's own could give another barrier. The potential has no notion of charge, so its own energies may be those of another charge.", "For comparison, r²SCAN by the DFT code puts the limiting saddle 1.94 eV above the same form of the vacancy, with the same correction for the cell's size, where HSE06 has 1.97.", "On the vacancy as r²SCAN had relaxed it, HSE06 found forces of 0.08 eV/Å (rms), so small that the gain from relaxing was only estimated. On the saddle as r²SCAN had relaxed it, HSE06 found forces of 0.08 eV/Å (rms), and took 1 step, which moved atoms by up to 0.10 Å.", "HSE06's barrier was sought only for the easiest path. In the semilocal functional, the easiest path takes 1.94 eV, and joining hops into one network in all three directions takes 2.27 eV, by a calculation that rests partly on structures which only the potential relaxed.", "In the supercell the potential has 1.74 eV for the saddle that limits its own easiest path, and on the same structures, with no atom moved, a second potential, PET-OMat, has 1.67 eV.", "The search follows a limited number of forms and hops, and can miss a lower path. Of 6 candidate hops, 4 were followed to a saddle."]}, "run_times": {"this_property": ["HSE06 single point, 6 runs: from 7 s (4 atoms, 64 k-points) to 69 s (63 atoms, 1 k-point, charged cell) on 16 vCPUs (AMD EPYC), summing to 5.6 min.", "r²SCAN single point, 29 runs: from 3 s (4 atoms, 64 k-points) to 34 s (63 atoms, 1 k-point, charged cell) on 4 vCPUs (AMD EPYC), summing to 12 min.", "The learned potential PET-MAD, relaxations and nudged elastic bands for a vacancy's hops (63 atoms, at least 4 paths, minima and saddles relaxed again with 255 atoms): 3.9 min on 16 vCPUs (AMD EPYC).", "The learned potential PET-MAD, finite-difference Hessian to precondition DFT's steps, 4 runs (63 atoms): 37 to 41 s each on 4 vCPUs (Intel Xeon), summing to 2.6 min.", "Together these used 3.5 vCPU-hours."]}}